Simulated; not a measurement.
{"formula": "Hf6Fe5Ni", "space_group": "Immm", "property": "magnetic ground state among collinear orders", "method": {"name": "r²SCAN", "program": "dft", "known_error": "On metals of V to Ni other than oxides and halides in our tests, it told rightly whether a magnet has a net moment or is an antiferromagnet in 82 of 96, made strong magnets' net moments 14% too large on average, and gave moments to 13 of 22 that have no magnetic order. Its competing phases and elements may have used any of our builds. Put on one zero, their energies agreed within 0.13 meV per atom in nine of ten, but about one magnetic run in fifty ended in another state."}, "notes": ["The moments are spins alone, and a site's is that within a sphere whose radius is about 0.4 of its atom's shortest bond.", "A label such as Hf1 counts that element's sites, in the structure's order.", "The values with spin–orbit coupling rest on a further run, with no atom moved and the spins started along c. All the others leave it out.", "r²SCAN puts the magnetic metals Cr, Fe and Co too low in energy beside many of their compounds, so one that has been made can seem unstable, most of all where that element is among its competing phases.", "Plain r²SCAN's moments in the antiferromagnetic metals that we tested were about right where the measured ones are large, but 1 to 2 μB too high where those are about 2 μB or less. Plain r²SCAN also gives moments, small or large, to many metals that have no magnetic order."], "caution": "Some of these results are doubtful; see the notes after them.", "structure": {"cell": {"a": 4.465, "b": 6.249, "c": 13.393}, "sites": [["Hf", "4g", 0, 0.2459, 0], ["Hf", "8l", 0, 0.252, 0.3319], ["Fe", "2b", 0, 0.5, 0.5], ["Fe", "4i", 0, 0, 0.1657], ["Fe", "4j", 0.5, 0, 0.3333], ["Ni", "2c", 0.5, 0.5, 0]], "relaxed_in": "r²SCAN", "starting_structure": "a calculated one from the Alexandria database"}, "values": {"magnetic_order": "antiferromagnetic", "kind_of_order_is_decided_in_this_method": true, "net_moment_μB_per_formula_unit": 0.0, "site_moments_μB": {"Hf1": [0.09, -0.09], "Hf2": [0.04, -0.04], "Fe1": [1.26, -1.26], "Fe2": [1.08, -1.08], "Fe3": [1.15, -1.15], "Ni": [0.46, -0.46]}, "with_spin_orbit": {"sizes_of_spin_moments_μB": {"Fe": {"from": 1.09, "to": 1.27}, "Ni": 0.45}}, "without_it_on_the_same_k_points": {"sizes_of_spin_moments_μB": {"Fe": {"from": 1.11, "to": 1.29}, "Ni": 0.45}}, "list_of_orders": [{"order": "the ground state's order (spins opposed in none of the Fe1–Fe2 pairs at 3.14 Å, all of the Fe1–Ni pairs at 3.15 Å, none of the Fe3–Ni pairs at 3.15 Å and half of the Fe2–Fe3 pairs at 3.15 Å)", "energy_meV_per_magnetic_atom": -5.2}, {"order": "parallel spins (0.6 μB on Ni)", "energy_meV_per_magnetic_atom": 0}, {"order": "spins opposed in half of the Fe1–Fe2 pairs at 3.14 Å, all of the Fe1–Ni pairs at 3.15 Å, none of the Fe3–Ni pairs at 3.15 Å and 1/4 of the Fe2–Fe3 pairs at 3.15 Å", "energy_meV_per_magnetic_atom": 11.8}, {"order": "spins opposed in all of the Fe1–Fe2 pairs at 3.14 Å, all of the Fe1–Ni pairs at 3.15 Å, none of the Fe3–Ni pairs at 3.15 Å and none of the Fe2–Fe3 pairs at 3.15 Å", "energy_meV_per_magnetic_atom": 12.7}]}, "ground_state": {"method": "r²SCAN", "program": "dft", "energy_above_hull_meV_per_atom": 67}, "notes_on_the_results": {"notes": ["By their coarse meshes of k-points, the list's energies can be several meV off.", "Spins are opposed in all of the Fe2–Fe3 pairs at 3.12 Å and in none of the Fe1–Fe2 pairs at 3.15 Å. The spins form alternating (010) layers, 3.1 Å apart.", "This is the lowest state found from 38 collinear starts. The list's distances and energies, per Fe, are from rougher runs with fewer k-points, on the structure relaxed from parallel spins. With the two compared states relaxed and with the full k-points, this state lies 6.6 meV per Fe below parallel spins. The list leaves out further states, from +13.1 up."]}}